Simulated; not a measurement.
{"material": "amorphous Zn₄₂Sn₃₂In₂₆ oxide", "family": "amorphous oxide semiconductors", "design": {"base": "Zn", "second": "In", "second_percent": 26, "third": "Sn", "third_percent": 32, "fourth": null, "fourth_percent": 0}, "nominal_atomic_percent": {"In": 10.61, "O": 59.18, "Sn": 13.06, "Zn": 17.14}, "method": "One cell of this glass, which learned potentials quenched from the melt and DFT then relaxed. One cell's values scatter about the glass's. Springs kept the hot anions from pairing. So fast a quench leaves more disorder than a real glass has, and the composition may really crystallise or unmix. VASP then calculated the cells in r²SCAN+rVV10 at one k-point, without spin. A cell counts as relaxed if no force is over 0.15 eV/Å. A learned potential proposes how the ions follow a strain or a field, and directions in which it slides are pinned. That can leave one cell's modulus a fifth too high. The moduli are Voigt's averages, an upper bound. Neighbours are counted within 1.32 times the cation's usual distance to its three nearest anions, and their means are over the cations. The mean bond length averages each kind of bond's median. The formation energy is from the elements' crystals and molecules, whose runs had their own cutoff and k-meshes, with no correction. The electrons' responses are plain r²SCAN's. ε∞ is from our DFT code, by perturbation theory on a 3×3×3 mesh, with the cells as VASP had relaxed them. The ions' part of κ is VASP's, with Born charges from a finite field at one k-point. The spectrum is VASP's, of independent electrons on a 3×3×3 mesh, with the empty bands raised by HSE06's shift. Tauc's line is fitted where α is 30,000 to 200,000 per cm, and no gap is given where it ends well below the cells' lowest transitions. The index is at 633 nm, from our DFT code's ε∞, with that spectrum's dispersion.", "check_against_measurements": {"summary": "Against measurements on dense films and bulk glasses of oxides and oxynitrides, this method's mean error, and its root-mean-square error in a change, were: density 1% low and 5% (45 cases); Young's modulus 18% low and 21% (29 cases); index 1% high and 3% (34 cases); dielectric constant κ 3% low and 37% (76 cases); Tauc gap 13% low and 23% (31 cases, and 1 with no value). Over amorphous materials of all sorts, they were 1% high and 2% for 50 bond lengths, and 1% high and 13% for 53 coordination numbers. No formation energy or thermal conductivity was compared. Those cases had ε∞ from VASP's finite field at one k-point, so the index and κ with our DFT code's ε∞ haven't been compared with measurements.", "properties": {"density": {"bar": "met", "least_change_taken_as_resolved": "12%"}, "Young's modulus": {"bar": "missed, with an error in a change of 21% (23% among films), against a bar of 11% and 64% for predicting no change", "least_change_taken_as_resolved": "26%"}, "refractive index": {"bar": "missed, with an error in a change of 4.1% among films, against a bar of 3.5% and 19% for predicting no change", "least_change_taken_as_resolved": "7%"}, "dielectric constant κ": {"bar": "missed, with an error in a change of 37% (45% among films), against a bar of 15% and 90% for predicting no change", "least_change_taken_as_resolved": "57%"}, "mean bond length": {"bar": "missed, with an error in a change of 2.7% among films, against a bar of 2% and 22% for predicting no change", "least_change_taken_as_resolved": "4%"}, "mean coordination number": {"bar": "missed, with an error in a change of 13% (15% among films), against a bar of 10% and 69% for predicting no change", "least_change_taken_as_resolved": "17%"}}}, "atoms_in_the_cell": {"In": 12, "O": 61, "Sn": 13, "Zn": 17}, "density_g_per_cm3": 6.441, "youngs_modulus_gpa": 112.355, "mean_coordination": 5.238, "mean_bond_length_angstrom": 2.073, "formation_energy_ev_per_atom": -1.715, "static_dielectric_constant": 16.068, "refractive_index": 2.14, "bulk_modulus_gpa": 105.804, "shear_modulus_gpa": 42.462, "electronic_dielectric_constant": 4.337, "hse06_gap_between_levels_at_gamma_ev": 2.208, "failures": [], "structure_from_the_learned_potential": {"cubic_cell_side_angstrom": 10.902, "positions_angstrom": {"In": [[9.543, 5.335, 3.473], [5.47, 4.102, 5.363], [7.842, 2.148, 3.171], [6.767, 10.743, 6.085], [3.923, 4.299, 0.076], [9.247, 1.5, 9.722], [0.687, 0.899, 7.506], [3.975, 7.235, 1.803], [2.676, 10.731, 3.781], [4.553, 1.71, 8.639], [6.125, 9.684, 2.538], [7.064, 4.191, 8.662]], "O": [[4.428, 9.097, 9.284], [10.485, 6.68, 0.05], [1.41, 1.056, 5.186], [10.443, 4.196, 1.855], [6.316, 0.878, 2.381], [0.843, 4.505, 4.129], [1.528, 1.339, 2.46], [9.731, 0.831, 3.19], [1.838, 10.692, 10.844], [7.533, 0.568, 10.514], [5.332, 5.797, 0.812], [0.215, 9.778, 6.486], [4.204, 1.06, 4.515], [3.829, 9.768, 2.304], [8.707, 9.762, 5.531], [8.182, 2.449, 8.177], [10.217, 10.771, 8.811], [8.226, 5.983, 1.783], [10.555, 1.543, 0.442], [6.299, 3.817, 3.494], [4.588, 2.795, 1.323], [6.129, 9.278, 4.659], [0.429, 6.936, 5.538], [9.751, 4.489, 6.634], [10.39, 9.395, 0.745], [8.408, 5.143, 9.884], [5.202, 0.181, 7.324], [7.277, 1.671, 5.252], [5.52, 7.202, 3.229], [2.767, 0.732, 7.52], [8.174, 6.436, 4.547], [2.729, 5.406, 1.775], [9.924, 1.311, 6.263], [4.996, 8.081, 6.92], [3.232, 9.324, 5.414], [8.02, 7.972, 10.469], [7.775, 2.879, 1.17], [0.693, 9.747, 3.503], [5.64, 8.995, 0.648], [0.928, 5.728, 7.917], [8.498, 7.388, 7.47], [4.566, 2.982, 6.924], [10.576, 8.189, 8.723], [2.986, 2.735, 9.634], [7.172, 4.36, 6.539], [8.17, 8.931, 2.556], [7.452, 9.759, 8.041], [0.367, 2.467, 8.887], [6.12, 6.162, 8.699], [2.755, 8.01, 0.34], [3.563, 3.571, 4.368], [3.376, 5.486, 9.15], [4.747, 0.626, 10.48], [1.436, 4.304, 10.74], [1.817, 3.481, 6.768], [4.402, 5.874, 5.735], [5.719, 3.123, 9.799], [2.882, 7.156, 3.763], [9.228, 3.354, 4.217], [10.797, 6.917, 2.606], [2.224, 8.619, 8.183]], "Sn": [[1.697, 4.097, 8.784], [9.214, 7.803, 1.254], [4.53, 7.793, 4.931], [3.757, 9.874, 0.188], [3.073, 2.142, 5.812], [6.173, 1.801, 0.493], [8.65, 2.842, 6.211], [3.738, 9.697, 7.413], [10.432, 10.83, 4.871], [0.657, 5.002, 6.055], [9.366, 9.317, 7.557], [0.816, 5.628, 1.158], [0.135, 0.079, 1.714]], "Zn": [[6.449, 5.526, 2.553], [2.728, 5.163, 3.763], [0.314, 2.767, 3.14], [0.556, 9.428, 9.938], [9.428, 6.692, 9.254], [6.71, 6.538, 10.595], [6.927, 9.68, 10.149], [4.661, 2.364, 3.131], [7.966, 8.296, 4.371], [6.653, 7.91, 7.93], [4.499, 6.011, 7.635], [1.469, 1.815, 10.583], [8.413, 5.909, 6.334], [8.851, 4.368, 0.661], [0.902, 7.778, 7.18], [1.049, 7.839, 3.931], [3.139, 7.434, 9.439]]}}, "structure_relaxed_by_dft": {"cubic_cell_side_angstrom": 10.889, "positions_angstrom": {"In": [[9.539, 5.328, 3.463], [5.467, 4.093, 5.346], [7.844, 2.154, 3.163], [6.745, 10.738, 6.068], [3.925, 4.286, 0.076], [9.229, 1.506, 9.727], [0.676, 0.901, 7.514], [3.978, 7.225, 1.794], [2.672, 10.716, 3.78], [4.543, 1.706, 8.633], [6.129, 9.666, 2.536], [7.051, 4.187, 8.652]], "O": [[4.432, 9.081, 9.279], [10.479, 6.676, 0.039], [1.407, 1.07, 5.161], [10.444, 4.19, 1.855], [6.313, 0.875, 2.383], [0.846, 4.503, 4.13], [1.546, 1.337, 2.438], [9.724, 0.831, 3.181], [1.837, 10.682, 10.836], [7.522, 0.558, 10.507], [5.321, 5.785, 0.806], [0.213, 9.769, 6.478], [4.209, 1.044, 4.53], [3.826, 9.756, 2.308], [8.693, 9.769, 5.52], [8.17, 2.443, 8.172], [10.19, 10.763, 8.808], [8.219, 5.979, 1.774], [10.538, 1.541, 0.449], [6.31, 3.811, 3.485], [4.592, 2.796, 1.33], [6.118, 9.261, 4.656], [0.431, 6.931, 5.532], [9.743, 4.482, 6.634], [10.381, 9.382, 0.739], [8.426, 5.124, 9.846], [5.19, 0.182, 7.322], [7.266, 1.675, 5.24], [5.514, 7.181, 3.228], [2.753, 0.73, 7.51], [8.171, 6.423, 4.537], [2.734, 5.401, 1.767], [9.916, 1.316, 6.258], [4.971, 8.061, 6.917], [3.222, 9.316, 5.414], [8.009, 7.967, 10.45], [7.786, 2.869, 1.154], [0.688, 9.737, 3.497], [5.625, 8.949, 0.657], [0.924, 5.731, 7.919], [8.477, 7.395, 7.441], [4.568, 2.979, 6.916], [10.556, 8.176, 8.702], [2.986, 2.735, 9.624], [7.161, 4.353, 6.53], [8.166, 8.916, 2.561], [7.429, 9.76, 8.033], [0.353, 2.477, 8.879], [6.114, 6.149, 8.69], [2.733, 8.005, 0.348], [3.559, 3.557, 4.361], [3.371, 5.481, 9.14], [4.74, 0.623, 10.479], [1.425, 4.291, 10.734], [1.822, 3.484, 6.764], [4.4, 5.862, 5.719], [5.713, 3.12, 9.794], [2.881, 7.153, 3.757], [9.225, 3.353, 4.22], [10.779, 6.916, 2.6], [2.206, 8.63, 8.2]], "Sn": [[1.687, 4.091, 8.779], [9.203, 7.797, 1.246], [4.521, 7.782, 4.924], [3.749, 9.862, 0.191], [3.068, 2.139, 5.809], [6.172, 1.799, 0.495], [8.636, 2.839, 6.208], [3.726, 9.687, 7.412], [10.421, 10.822, 4.866], [0.656, 5.001, 6.055], [9.345, 9.314, 7.553], [0.821, 5.631, 1.156], [0.141, 0.076, 1.709]], "Zn": [[6.446, 5.518, 2.544], [2.729, 5.156, 3.757], [0.33, 2.761, 3.141], [0.559, 9.405, 9.921], [9.435, 6.667, 9.219], [6.683, 6.551, 10.581], [6.902, 9.664, 10.122], [4.661, 2.335, 3.131], [7.973, 8.285, 4.386], [6.635, 7.901, 7.913], [4.491, 5.998, 7.624], [1.471, 1.825, 10.592], [8.4, 5.901, 6.33], [8.854, 4.368, 0.647], [0.904, 7.785, 7.166], [1.045, 7.834, 3.921], [3.123, 7.418, 9.437]]}}, "run_times": ["r²SCAN response to a field in our DFT code, 4 runs (98 to 103 atoms): 26 to 32 s each on one H100."]}